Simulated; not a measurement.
{"formula": "ScRh2Sn", "space_group": "P4/mmm", "property": "Mössbauer parameters", "of": {"nucleus": "119Sn"}, "method": {"name": "r²SCAN", "program": "dft", "known_error": "In our tests its isomer shifts missed 27 measured ones by 0.12 mm/s on average, and its splittings were typically a quarter off, and too large for tin(II)."}, "notes": ["The parameters are for atoms at rest. Velocities are for the γ ray of 23.87 keV. The splitting has the sign of eQVzz, for the excited level's tabulated quadrupole moment Q of −132 mb (Stone, IAEA, INDC(NDS)-0833, 2021).", "The isomer shift is against CaSnO₃ or SnO₂, from the density at the nucleus by a straight line that is fitted to the measured shifts of 27 sites. How well it ranks similar crystals hasn't been tested.", "Spin–orbit coupling is left out, which can move the gradients at and beside Sn. In our tests it moved some heavy elements' by next to nothing, and Bi's in Bi₂Se₃ by over half."], "caution": "The crystal's structure or ground state is in some doubt; see the notes after the results.", "structure": {"cell": {"a": 4.324, "c": 3.526}, "sites": [["Sc", "1a", 0, 0, 0], ["Rh", "2e", 0, 0.5, 0.5], ["Sn", "1c", 0.5, 0.5, 0]], "relaxed_in": "r²SCAN", "starting_structure": "a calculated one from the Open Quantum Materials Database"}, "values": {"sites": {"Sn": {"isomer_shift_mm_per_s": 1.44, "quadrupole_splitting_mm_per_s": -0.58, "Vzz_1e21_V_per_m2": 7.0, "asymmetry": 0, "Vzz_axis": "along c"}}}, "ground_state": {"method": "r²SCAN", "program": "dft", "energy_above_hull_meV_per_atom": 63, "magnetic_order": "none"}, "notes_on_the_results": {"notes": ["By Löwdin's projections, Sn's valence shell holds 1.32 s and 2.88 p electrons, of which the p orbital along the axis of Vzz holds 0.87 electrons, and the two across it 1.01 each on average. These counts move charge from anions to cations, so they compare only between sites with like neighbours, and to about 0.03 electron. In our tests an imbalance of under 0.2 electron followed the gradient poorly. In a few test crystals an s electron was worth about +3.6 mm/s of shift, and a p electron −0.4.", "The remaining notes are on the crystal's structure and ground state.", "The crystal lies 63 meV per atom above another structure of this formula, one from OQMD in space group I4/mmm."]}, "run_times": {"this_property": ["r²SCAN single point with electric field gradients (4 atoms, 14,904 k-points): 7 s on 16 vCPUs (AMD EPYC).", "r²SCAN single point with electric field gradients (4 atoms, 5,880 k-points): 39 s on 4 vCPUs (Intel Xeon).", "r²SCAN single point (4 atoms, 3,146 k-points): 48 s on 4 vCPUs (Intel Xeon).", "Together these used 7.7 vCPU-minutes."]}}